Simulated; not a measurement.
{"formula": "Ga2S3", "space_group": "Cc", "property": "relaxed structure and ground state", "method": {"name": "vdW-DF2", "program": "VASP 6.6.1", "in_general": "The crystal is relaxed with density functional theory in VASP, a plane-wave PAW code, using vdW-DF2, a nonlocal van der Waals functional, with spin. DFT starts from a learned potential's guess (PET-MAD or PET-OMat) where that lies near the starting structure, and from the starting structure too where the guess goes far. A few collinear magnetic orders are tried wherever a moment survives, and the relaxation keeps the starting symmetry unless such an order lowers it. All this is at 0 K, for perfectly ordered crystals, without zero-point energy, spin–orbit coupling or a Hubbard U. VASP gives the energies, forces and stresses, and our own optimiser moves the atoms and the cell, with the stress corrected for the finite cutoff."}, "structure": {"cell": {"a": 11.566, "b": 6.642, "c": 7.308, "beta": 121.12}, "sites": [["Ga", "4a", 0, 0.0666, 0], ["Ga", "4a", 0.1588, 0.4016, 0.4912], ["S", "4a", 0.0276, 0.4144, 0.108], ["S", "4a", 0.203, 0.0885, 0.6353], ["S", "4a", 0.3627, 0.4093, 0.1169]], "relaxed_in": "vdW-DF2", "starting_structure": "a measured one from the Crystallography Open Database", "before_relaxation": {"space_group": "Cc", "cell": {"a": 11.107, "b": 6.395, "c": 7.021, "beta": 121.17}, "sites": [["Ga", "4a", 0, 0.0679, 0], ["Ga", "4a", 0.1581, 0.4023, 0.4905], ["S", "4a", 0.0262, 0.416, 0.1072], ["S", "4a", 0.2053, 0.0861, 0.6318], ["S", "4a", 0.3625, 0.4075, 0.1157]]}}, "values": {"volume_Å3_per_atom": 24.03, "density_g_per_cm3": 3.26, "formation_energy_eV_per_atom": -0.707, "band_gap_eV": 1.17, "least_direct_gap_eV": 1.17, "magnetic_order": "none"}, "measured": ["Measured at 294 K: a = 11.107 Å, b = 6.395 Å, c = 7.021 Å and β = 121.17° (Zeitschrift für Kristallographie - New Crystal Structures 216, 327, 2001; COD 8101056). The relaxed volume is 12.6% larger. In the measured cell, the relaxed fractional coordinates put every atom within 0.04 Å of its measured place."], "notes_on_the_results": {"notes": ["Relaxed Ga₂S₃: space group Cc, 10 atoms in the primitive cell, 24.03 Å³ per atom, 3.26 g/cm³", "Neighbours: Ga1 has 4 S (1 at 2.27, 1 at 2.40 and 2 at 2.41 Å) [GaS₄ tetrahedron, angles 102 to 117°]. Ga2 has 4 S (1 at 2.27, 2 at 2.40 and 1 at 2.42 Å) [GaS₄ tetrahedron, angles 105 to 115°]. S1 has 3 Ga (1 at 2.40, 1 at 2.41 and 1 at 2.42 Å). S2 has 2 Ga at 2.27 Å (106° apart). S3 has 3 Ga (2 at 2.40 and 1 at 2.41 Å). The shortest Ga–Ga distance is 3.63 Å.", "Formation energy: −0.707 eV per atom, from α-Ga (space group Cmce) and orthorhombic S₈ (space group Fddd).", "Magnetism: no moments survive from a start with parallel spins.", "Band gap (vdW-DF2): 1.17 eV, direct, at Γ."]}, "run_times": {"this_calculation": ["VASP, vdW-DF2 single point, 2 runs (10 atoms): 43 s (3×3×3 k-mesh, spin-polarised, light settings) and 67 s (100 k-points) on 16 vCPUs (AMD EPYC).", "The learned potential PET-OMat, finite-difference Hessian to precondition DFT's relaxation (10 atoms): 9 s on 4 vCPUs (Intel Xeon).", "VASP, vdW-DF2 relaxation (10 atoms, 3×3×3 k-mesh, 5 steps): 2.7 min on 16 vCPUs (AMD EPYC).", "VASP, vdW-DF2 single point with band energies (10 atoms, 48 k-points, bands at 130 k-points): 2.1 min on 16 vCPUs (Intel Xeon).", "Together these used 1.8 vCPU-hours."]}}